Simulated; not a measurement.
{"formula": "Na2Li2P2S6", "space_group": "C2/m", "property": "spin–orbit splittings at the band edges", "method": {"name": "r²SCAN with spin–orbit coupling", "program": "dft", "known_error": "In our tests on 11 semiconductors with no atom heavier than tellurium, r²SCAN's split-off energies were typically 5% under the measured ones (in Carrier and Wei, arXiv:cond-mat/0403409), while its gaps are usually too narrow, and its spin splittings have had only one test against measurement (Sakano et al., arXiv:1205.3005)."}, "notes": ["The bands, and so the gap, were made self-consistent with spin–orbit coupling, with no atom moved.", "The crystal has an inversion, which with time reversal keeps every level twofold, so no band's spins are split.", "Coordinates of k are in the reciprocal axes of the conventional cell.", "The remaining notes are on the crystal's structure and ground state.", "The gap in r²SCAN is typically 20 to 30% too narrow, by our tests."], "structure": {"cell": {"a": 6.632, "b": 11.234, "c": 7.082, "beta": 105.43}, "sites": [["Na", "4g", 0, 0.1644, 0], ["Li", "4h", 0, 0.3469, 0.5], ["P", "4i", 0.4487, 0, 0.8345], ["S", "4i", 0.2856, 0, 0.258], ["S", "8j", 0.2162, 0.3486, 0.2485]], "relaxed_in": "r²SCAN", "starting_structure": "a calculated one, made by putting other elements into a structure from the Materials Project or the Crystallography Open Database and relaxing it with the learned potential PET-OMat"}, "values": {"r²SCAN_gap_without_the_coupling_eV": 3.04, "r²SCAN_gap_with_the_coupling_eV": 3.03, "valence_top_at": "zone-boundary point k = (0, 1, 0)", "conduction_bottom_at": "zone-boundary point k = (0, 0, 0.5)", "valence_spin_splitting_meV": 0, "valence_spin_splitting_coefficient_α_eV_Å": 0, "conduction_spin_splitting_meV": 0, "conduction_spin_splitting_coefficient_α_eV_Å": 0}, "ground_state": {"method": "r²SCAN", "program": "dft", "energy_above_hull_meV_per_atom": 18, "magnetic_order": "none"}, "notes_on_the_results": {"notes": ["Without the coupling, neither edge is a threefold level that lies clear of the other bands, so no split-off energy is given."]}, "run_times": {"this_property": ["r²SCAN+SOC single point with band energies (12 atoms, 36 k-points, with a search for the band edges over many further k-points): 9 s on 16 vCPUs (Intel Xeon)."]}}